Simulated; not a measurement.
{"formula": "ZnP", "space_group": "Pbca", "property": "Seebeck coefficient against doping and temperature", "of": {"carriers": "holes"}, "method": {"name": "Boltzmann equation at a constant relaxation time, on r²SCAN's bands with spin–orbit coupling", "program": "The DFT code and BoltzTraP2 26.3.1", "known_error": "In our only tests with gaps over 1 eV in r²SCAN, on three oxides and TiCoSb, whose gaps reach 2.2 eV, it fell short of all 14 measured coefficients, typically by a third."}, "notes": ["BoltzTraP2 interpolated the bands from 467 k-points that symmetry leaves distinct, and misses further points near the edges by about 3 meV.", "Each mass is that of one parabolic band with as many holes and the same conductivity or Seebeck coefficient. Those are of the holes alone, and count the undoped crystal's own among them.", "The values without an axis are for grains of all orientations side by side.", "While one sign of carrier conducts, the coefficient depends on how the relaxation time changes with energy, and not on its length. The second set of values has scattering in proportion to the density of states, which in doped crystals missed measurements by more, nearly always falling short, and sometimes had the wrong sign.", "The highest power factor is sought among the dopings of 10¹⁷ to 10²¹ per cm³ that give the coefficient the carriers' own sign, and leave the Fermi level within 0.5 eV of the gap.", "Doping only moves the Fermi level in the static crystal's bands, which is crude at 10²¹ per cm³. Phonon drag and polarons are left out, and whether the crystal can be so doped or so heated isn't calculated."], "caution": "Some of these results are doubtful; see the notes after them.", "structure": {"cell": {"a": 5.404, "b": 6.97, "c": 7.292}, "sites": [["Zn", "8c", 0.0305, 0.1186, 0.1359], ["P", "8c", 0.1309, 0.5675, 0.9052]], "relaxed_in": "r²SCAN", "starting_structure": "a calculated one, made by putting other elements into a structure from the Materials Project or the Crystallography Open Database and relaxing it with the learned potential PET-OMat"}, "values": {"net_doping_per_cm3": [1e+18, 1e+19, 1e+20, 1e+21], "seebeck_coefficient_microvolt_per_K": {"300 K": [464, 269, 99, 23], "600 K": [548, 351, 164, 48], "900 K": [552, 402, 212, 78]}, "seebeck_coefficient_with_scattering_by_density_of_states_microvolt_per_K": {"300 K": [422, 230, 71, -7], "600 K": [506, 309, 126, -3], "900 K": [533, 353, 163, 8]}, "seebeck_coefficient_by_axis_microvolt_per_K": {"a": {"300 K": [462, 266, 98, 24], "600 K": [548, 350, 165, 49], "900 K": [559, 403, 213, 79]}, "b": {"300 K": [487, 290, 111, 31], "600 K": [567, 369, 178, 62], "900 K": [523, 419, 227, 98]}, "c": {"300 K": [459, 264, 94, 17], "600 K": [542, 345, 158, 39], "900 K": [561, 394, 203, 65]}}, "conductivity_over_relaxation_time_1e18_per_ohm_m_s": {"300 K": [0.068, 0.68, 6.6, 49], "600 K": [0.066, 0.66, 6.4, 48], "900 K": [0.066, 0.62, 6.0, 46]}, "conductivity_over_relaxation_time_by_axis_1e18_per_ohm_m_s": {"a": {"300 K": [0.07, 0.69, 6.6, 52], "600 K": [0.066, 0.66, 6.4, 50], "900 K": [0.066, 0.62, 6.1, 48]}, "b": {"300 K": [0.032, 0.33, 3.8, 36], "600 K": [0.037, 0.37, 3.9, 36], "900 K": [0.041, 0.38, 3.8, 35]}, "c": {"300 K": [0.1, 1.0, 9.5, 60], "600 K": [0.094, 0.94, 8.9, 59], "900 K": [0.09, 0.86, 8.2, 56]}}, "undoped_seebeck_coefficient_microvolt_per_K": {"600 K": -147, "900 K": -102}, "undoped_seebeck_coefficient_with_scattering_by_density_of_states_microvolt_per_K": {"600 K": 310, "900 K": 256}, "undoped_seebeck_coefficient_by_axis_microvolt_per_K": {"a": {"600 K": -68, "900 K": -44}, "b": {"600 K": -533, "900 K": -372}, "c": {"600 K": 97, "900 K": 83}}, "undoped_conductivity_over_relaxation_time_1e18_per_ohm_m_s": {"600 K": 0.0004, "900 K": 0.022}, "undoped_conductivity_over_relaxation_time_by_axis_1e18_per_ohm_m_s": {"a": {"600 K": 0.00037, "900 K": 0.02}, "b": {"600 K": 0.00036, "900 K": 0.021}, "c": {"600 K": 0.00046, "900 K": 0.024}}, "undoped_carriers_of_each_sign_per_cm3": {"600 K": 2700000000000000.0, "900 K": 1.6e+17}, "fermi_level_below_the_valence_band_top_eV": {"300 K": [-0.08, -0.01, 0.09, 0.42], "600 K": [-0.21, -0.08, 0.07, 0.41], "900 K": [-0.35, -0.17, 0.03, 0.38]}, "conductivity_mass_in_electron_masses": {"300 K": [0.41, 0.41, 0.42, 0.57], "600 K": [0.43, 0.43, 0.44, 0.59], "900 K": [0.45, 0.45, 0.47, 0.61]}, "seebeck_mass_in_electron_masses": {"300 K": [0.8, 0.79, 0.76, 0.75], "600 K": [0.77, 0.76, 0.75, 0.81], "900 K": [0.76, 0.76, 0.76, 0.91]}, "highest_power_factor_over_relaxation_time_1e10_W_per_m_K2_s": {"300 K": 6.9, "600 K": 17, "900 K": 30}, "doping_at_that_power_factor_per_cm3": {"300 K": 5e+19, "600 K": 1e+20, "900 K": 3e+20}, "seebeck_coefficient_at_that_power_factor_microvolt_per_K": {"300 K": 143, "600 K": 148, "900 K": 142}, "gap_of_these_bands_eV": 1.06}, "ground_state": {"method": "r²SCAN", "program": "dft", "energy_above_hull_meV_per_atom": 43, "magnetic_order": "none"}, "notes_on_the_results": {"notes": ["The undoped crystal's own electrons and holes change the coefficient by 10 μV/K or more up to 10¹⁸ per cm³ at 900 K, and the second set's often at heavier doping and lower temperature too. Those values hang on the gap, and on giving electrons and holes the same relaxation time. r²SCAN usually makes a gap too narrow. HSE06 gives these bands a gap of 1.41 eV.", "The bands have a gap of 1.06 eV, against a gap of 1.07 eV without spin–orbit coupling.", "Within 0.3 eV of their top, the valence bands have maxima at a point near k = (0.44, 0, 0) (2 valleys). Here k is in the reciprocal axes of the conventional cell. Valleys with a barrier of under 15 meV between them count as one.", "The undoped values hang on the gap, and the coefficient above all on the assumption that electrons and holes have the same relaxation time. At 600 and 900 K the two sets disagree even in its sign, so the bands alone don't settle it. At 600 K they hold only for a perfect crystal, since a real one's defects can outnumber so few carriers. At 600 K the coefficient can be tens of μV/K off, since the sums count no state over 18 kT from the Fermi level. At 300 K the gap is too wide for the sums to give them.", "The remaining notes are on the crystal's structure and ground state.", "At its size, the gap in r²SCAN is typically 20 to 40% too narrow, by our tests, and can be under half the real one."]}, "run_times": {"this_property": ["r²SCAN+SOC single point with band energies, 4 runs (16 atoms, 48 k-points): from 8 s (bands at 30 k-points) to 2.6 min (bands at 261 k-points) on 16 vCPUs, summing to 3.5 min.", "BoltzTraP2, band interpolation and Boltzmann transport (16 atoms, 11 bands, 467 irreducible k-points): 15 s on 4 vCPUs (AMD EPYC).", "BoltzTraP2, band interpolation and search for valleys (16 atoms, 11 bands, 467 irreducible k-points): 12 s on 4 vCPUs (AMD EPYC).", "Together these used 57 vCPU-minutes."]}}